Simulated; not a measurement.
{"formula": "MoPt6Al", "space_group": "P4/mmm", "property": "magnetic ordering temperature, exchange couplings and magnons", "method": {"name": "r²SCAN linear response, with a classical Monte Carlo", "program": "The DFT code and UppASD 6.0.2"}, "notes": ["The spins are turned slightly, with all the electrons free to relax, and the energy is mapped on E = −Σ J e·e over pairs of unit vectors, so a positive J favours parallel spins.", "The Curie–Weiss temperature is much rougher than an ordering temperature, and can have the wrong sign where couplings compete.", "A coupling's neighbours are the number of such pairs that an atom of its first site has, on average.", "The values leave out spin–orbit coupling.", "The remaining notes are on the crystal's structure and ground state.", "r²SCAN can give a metal moments that are too large, or that the real one lacks, and can choose the wrong order."], "caution": "Some of these results are doubtful; see the notes after them.", "structure": {"cell": {"a": 3.915, "c": 7.856}, "sites": [["Mo", "1a", 0, 0, 0], ["Pt", "1c", 0.5, 0.5, 0], ["Pt", "1d", 0.5, 0.5, 0.5], ["Pt", "4i", 0, 0.5, 0.2488], ["Al", "1b", 0, 0, 0.5]], "relaxed_in": "r²SCAN", "starting_structure": "a calculated one from the Alexandria database"}, "values": {"curie_temperature_K": 228, "mean_field_temperature_K": 352, "curie_weiss_temperature_K": 352, "model_keeps_the_order": true, "magnon_bandwidth_meV": 248, "mean_spins_with_what_they_induce_μB": {"Mo": 1.22}, "chief_couplings": [{"pair": "Mo–Mo", "distance_Å": 3.92, "neighbours": 4, "J_meV": 16.7}, {"pair": "Mo–Mo", "distance_Å": 5.54, "neighbours": 4, "J_meV": 4.5}, {"pair": "Mo–Mo", "distance_Å": 7.83, "neighbours": 4, "J_meV": 2.4}, {"pair": "Mo–Mo", "distance_Å": 11.07, "neighbours": 4, "J_meV": -3.0}, {"pair": "Mo–Mo", "distance_Å": 13.58, "neighbours": 8, "J_meV": 0.2}]}, "ground_state": {"method": "r²SCAN", "program": "dft", "energy_above_hull_meV_per_atom": 56, "magnetic_order": "ferromagnetic"}, "notes_on_the_results": {"notes": ["In this calculation it is a metal.", "All of one atom's couplings add up to: Mo +90.9 meV. The model fades them out between 12 and 24 Å, and each sum is of the faded ones, though the chief couplings are given whole.", "In the model this order is stable against every small turn, so no spiral, canting or other order lies lower.", "The magnons are from linear spin-wave theory without anisotropy, and the stiffness D of ħω = Dq² is 517 meV Å², the geometric mean of three principal values that run from 220 to 800. That is an exchange stiffness A of 2.1 pJ/m. But the long waves depend too much on distant couplings for that to be given as a value. The higher magnons would be broadened by the electrons' spin flips.", "The response is on a k-mesh of 1,183 points, with a smearing of 0.1 eV.", "A metal's distant couplings converge slowly. In our test on 142 metals of up to 16 atoms, by the force theorem, a k-mesh 1.5 times as fine, with the couplings faded out by 36 Å, changed the mean-field temperature by a median 1%. It changed those stiffnesses and magnon speeds that we would give as values by a median 3%, and one in ten by over 14%, and it reversed the order's stability against small turns in 9 of the metals."]}, "run_times": {"this_property": ["r²SCAN single point (8 atoms, 128 k-points, spin-polarised, light settings): 12 s on 4 vCPUs (Intel Xeon).", "r²SCAN single point with exchange couplings (8 atoms, 1,183 k-points, spin-polarised): 9.3 min on 8 vCPUs (Intel Xeon).", "UppASD, classical Heisenberg Monte Carlo temperature scan with the model's ground state and spin waves (1 spin and 235 couplings per cell, supercells of some thousands of spins): 4.3 min on 2 vCPUs (AMD EPYC).", "Together these used 84 vCPU-minutes."]}}